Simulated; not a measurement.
{"formula": "Rb3InH6", "space_group": "Cmc2_1", "property": "refractive index and optical absorption", "method": {"name": "r²SCAN by independent particles, moved to HSE06's gap, without excitons, local fields, phonons or spin–orbit coupling", "program": "dft", "known_error": "In our tests on 54 crystals with direct gaps over 1.2 eV, it missed the refractive index measured below the gap by 3% on average, while Abbe numbers were about a quarter too high, and absorption near the edge was often only half the measured."}, "notes": ["The onsets share the error of HSE06's gap. In our tests on 150 semiconductors to which it gave 1 to 4 eV, HSE06 missed the measured gap by 0.3 eV on average, and was up to about 1 eV too narrow in ionic ones.", "The remaining notes are on the crystal's structure and ground state.", "The gap in r²SCAN is typically 20 to 30% too narrow, by our tests."], "caution": "The crystal's structure or ground state is in some doubt; see the notes after the results.", "values": {"refractive_index_at_long_wavelengths": 1.62, "electronic_permittivity": 2.64, "refractive_index_at_589_nm": 1.67, "refractive_index_at_589_nm_by_polarisation": {"along a": 1.67, "along b": 1.67, "along c": 1.66}, "birefringence_at_long_wavelengths": 0.009, "birefringence_at_589_nm": 0.011, "abbe_number": 19, "onset_of_direct_absorption_at_1_per_μm_eV": 3.92, "onset_above_band_gap_eV": 0.14, "onset_of_direct_absorption_at_10_per_μm_eV": 4.3, "direct_absorption_at_589_nm_per_μm": 0, "efficiency_of_an_ideal_solar_cell_0.5_μm_thick_by_direct_absorption_percent": 0.1}, "structure": {"cell": {"a": 13.114, "b": 9.361, "c": 7.602}, "sites": [["Rb", "4a", 0, 0.0404, 0], ["Rb", "8b", 0.2227, 0.3493, 0.1123], ["In", "4a", 0, 0.3579, 0.6785], ["H", "4a", 0, 0.2688, 0.4754], ["H", "4a", 0, 0.4557, 0.1519], ["H", "8b", 0.1076, 0.2993, 0.8005], ["H", "8b", 0.1649, 0.0702, 0.2702]], "relaxed_in": "r²SCAN", "starting_structure": "a calculated one from the Alexandria database"}, "ground_state": {"method": "r²SCAN", "program": "dft", "energy_above_hull_meV_per_atom": 61, "magnetic_order": "none"}, "notes_on_the_results": {"notes": ["Every transition is moved up by 0.60 eV, which makes the least direct gap 3.85 eV, as in HSE06. The band gap in HSE06 is 3.78 eV, and without phonons nothing is absorbed between the two.", "The transition across r²SCAN's least direct gap, at Γ, is weak: its Kane energy 2|p|²/m is 0.05 eV, as a mean over polarisations (0.00 along a, 0.15 along b and 0.00 along c). The first transition at that point whose mean Kane energy is 1 eV or more lies 0.83 eV higher.", "Some polarisation reaches 1 per μm at 3.89 eV, and at 4.11 eV all of them do, a spread of 0.22 eV. By axis, it is first reached at 3.89 eV along a, 4.08 eV along b and 4.11 eV along c.", "Up to 11 eV, the mean ε₂, smoothed by 0.1 eV, has peaks of 1.7 at 4.5 eV and 4.6 at 7.1 eV.", "The remaining notes are on the crystal's structure and ground state.", "Started from a learned potential's guess instead, DFT relaxes the crystal into another form, with space group Cmc2_1 and 21.07 Å³ per atom, which is 24 meV per atom lower, and which the energy above the hull doesn't count."]}, "run_times": {"this_property": ["HSE06 single point with band energies (20 atoms, 3×3×3 k-mesh, bands at 6 k-points): 25 s on 16 vCPUs (Intel Xeon).", "r²SCAN single point with independent-particle optics (20 atoms, 36 k-points, 133 bands, k·p interpolation between the k-points): 30 s on 4 vCPUs (AMD EPYC).", "r²SCAN single point with independent-particle optics (20 atoms, 36 k-points, 1 k-point for the optics, 39 empty bands): 12 s on 4 vCPUs (AMD EPYC).", "Together these used 9.5 vCPU-minutes."]}}